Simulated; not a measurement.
{"formula": "Ag3FeBr2F6", "space_group": "C2", "property": "electric field gradients and quadrupole couplings", "method": {"name": "r²SCAN+U (U = 2.5 eV on Fe)", "program": "dft", "known_error": "In our tests on 74 crystals, none a known magnet or with a U, 83 quadrupole couplings lay typically 10% from the measured ones, but small ones can be far off, and in four salts with nearly degenerate d orbitals Fe's Mössbauer splittings were mostly 1.6 to 3 times too large."}, "notes": ["The gradients are for atoms at rest. Vzz is the tensor's principal value of largest size. A coupling is the size of eQVzz/h, for the isotope's tabulated quadrupole moment Q (Stone, IAEA, INDC(NDS)-0833, 2021). A site's number counts its element's sites in the structure's order.", "The gradients are those of the magnetic state, whose order, uneven filling of the orbitals or slight distortion can give a site a gradient or an asymmetry that the structure's symmetry forbids. Where it makes a site's atoms differ, the largest is given. An NQR line leaves out the hyperfine field of that order, which would split it.", "The remaining notes are on the crystal's structure and ground state.", "r²SCAN+U can choose the wrong magnetic order, or give one to a crystal that really has none."], "caution": "Some of these results are doubtful; see the notes after them.", "structure": {"cell": {"a": 12.791, "b": 6.238, "c": 5.196, "beta": 90.55}, "sites": [["Ag", "2a", 0, 0, 0], ["Ag", "4c", 0.2193, 0.2036, 0.4229], ["Fe", "2b", 0, 0.5146, 0.5], ["Br", "4c", 0.1931, 0.9993, 0.8578], ["F", "4c", 0.0493, 0.2795, 0.2756], ["F", "4c", 0.0493, 0.7292, 0.2737], ["F", "4c", 0.1393, 0.4954, 0.6527]], "relaxed_in": "r²SCAN+U (U = 2.5 eV on Fe)", "starting_structure": "a calculated one from the Alexandria database"}, "values": {"sites": {"Ag1": {"Vzz_1e21_V_per_m2": 12.4, "asymmetry": 0.01}, "Ag2": {"Vzz_1e21_V_per_m2": 4.95, "asymmetry": 0.59}, "Fe": {"Vzz_1e21_V_per_m2": 1.93, "asymmetry": 0.36}, "Br": {"Vzz_1e21_V_per_m2": 21.4, "asymmetry": 0.86, "Vzz_axis": "at 26° to its shortest bond (to Ag)", "isotope": "79Br", "quadrupole_coupling_size_MHz": 160, "highest_NQR_line_MHz": 89.1}, "F1": {"Vzz_1e21_V_per_m2": -8.55, "asymmetry": 0.95}, "F2": {"Vzz_1e21_V_per_m2": 11.3, "asymmetry": 0.26}, "F3": {"Vzz_1e21_V_per_m2": 7.94, "asymmetry": 0.45}}}, "ground_state": {"method": "r²SCAN+U", "program": "dft", "energy_above_hull_meV_per_atom": 58, "magnetic_order": "ferrimagnetic"}, "notes_on_the_results": {"notes": ["By Löwdin's projections, Br's p orbital along the axis of Vzz holds 1.67 electrons, and the two across it 1.82 each on average. These counts move charge from anions to cations, so they compare only between sites with like neighbours, and to about 0.03 electron. In our tests an imbalance of under 0.2 electron followed the gradient poorly.", "At Ag1, Ag2, Fe, F1, F2 and F3, a coarser mesh of k-points may change the gradient by up to a quarter, or by 0.04 × 10²¹ V/m² where it is small.", "Where the asymmetry is near 1, Vzz's sign and axis say little.", "The remaining notes are on the crystal's structure and ground state.", "The crystal's relaxation moved far from the starting structure.", "The crystal's relaxation began in space group C2/m with 12 atoms in the primitive cell, and didn't keep that symmetry.", "The electrons with a U may settle in several states, and this is the lowest that a search found in this cell.", "The crystal comes out as a metal with its U, which suits insulators: a U favours moments, and an order of charges or orbitals that would open a gap can be missed."]}, "run_times": {"this_property": ["r²SCAN+U single point with electric field gradients, 2 runs (12 atoms, spin-polarised): 83 s (432 k-points) and 4.6 min (900 k-points) on 16 vCPUs (Intel Xeon).", "r²SCAN+U single point (12 atoms, 432 k-points, spin-polarised): 1.8 min on 16 vCPUs (Intel Xeon).", "Together these used 2.1 vCPU-hours."]}}